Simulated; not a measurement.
{"title": "Selective deposition: the packing of a layer of MeSH [methanethiol] on amorphous HfO₂ with 6.7 OH per nm²", "series": [{"series": "Selective deposition: a layer of MeSH [methanethiol] on each surface", "what_changes": "the surface"}, {"series": "Selective deposition: a layer of each inhibitor on amorphous HfO₂ with 6.7 OH per nm²", "what_changes": "the inhibitor"}], "layer": "a layer of CH₃S from MeSH, held by S–Hf bonds, in place of some of the face's OH", "equation": "MeSH + OH* → CH₃S* + H₂O", "notation": "A star marks what is bound to the surface.", "method": {"slab": "The slab was cut from a glass that the learned potential PET-MAD-S 1.6 quenched from the melt, and that r²SCAN+rVV10 relaxed to zero stress. Its lower part is held, and carries three split water molecules. That potential placed the water, and annealed the slab, and r²SCAN+rVV10 then chose among several forms. For this record DFT relaxed all but the 49 held atoms of the slab's 105 (Hf₂₈H₁₄O₆₃), in a periodic cell of 11.05 by 10.82 Å at 92° (1.19 nm²) that is 30 Å high.", "dft": "Plane-wave PAW DFT, with a cutoff of 540 eV (around which the plane waves fade out), the Γ point alone, Gaussian smearing of 0.01 eV and a dipole correction. Each gas is one molecule in a box, at the same cutoff. Structures were converged on r²SCAN+rVV10's own forces, nearly always to 0.04 eV/Å, and to 0.1 unless a doubt says otherwise, by our optimiser, in which a learned potential only chooses the next point. Each energy is then a single point with a search for lower electronic states, magnetic ones included. The values in HSE06-D3(BJ), optB88-vdW, rev-vdW-DF2 and ωB97M-V are such single points on r²SCAN+rVV10's structures, and not those methods' own minima or saddles.", "form": "Its form is the product of a first reaction on the clean face: condensation of its S–H with the face's O–H group.", "search": "Molecules were added one at a time, from 357 starts in all, which the potential PET-MAD (PET-MAD-S 1.6, learned from r²SCAN without spin), with D3(BJ) added, relaxed and ranked. In that search each took the lowest site that was left, and the earlier ones kept theirs, though DFT may have preferred other sites at each coverage. The best were also annealed from 450 K with a second learned potential. At each listed coverage DFT took a few steps from the best few of each search, and relaxed the lowest. A lower packing may exist."}, "known_errors": ["This method's transition states missed our check against measurements: r²SCAN+rVV10 put 18 of 19, mostly of small molecules on silicon and metals, lower against the gas than experiments do, and was off by 0.38 eV on average (76% of their mean size, or 3.7 decades in a rate at 250 °C), and rev-vdW-DF2 by 0.30 eV (59%). A second check judged r²SCAN+rVV10's mean errors by pass marks that we fixed beforehand. Its measurements are mostly of small molecules, and its desorptions mostly of weakly bound ones, near 200 K. The 55 free-energy barriers to desorption from metals were 22% off, mostly too high, which passes, but is no better than guessing one value for all (rev-vdW-DF2 was 30% off, mostly too low, and misses). Without Au and Ag r²SCAN+rVV10's error is 32%, which would miss. The 31 on bare oxides and graphite were 18% off, which passes (rev-vdW-DF2 was 29% off, and misses). The 20 prefactors of desorption were 1.5 decades off, mostly too high, which only just passes, but is no better than guessing one value for all. The 16 free-energy barriers to a first reaction on metals were 26% off, mostly too low, which misses (rev-vdW-DF2 was 26% off, mostly too low, and misses). The 14 free-energy barriers to a layer's decomposition on metals were 51% off, mostly too high, which misses, and is no better than guessing one value for all (rev-vdW-DF2 was 50% off, and misses). The worst was four times too high, in a perfect layer that left its fragments no free site, and 3 more layers gave no value. The 10 chances that a precursor reacts at a collision were 4.2 decades off, too high in 8, which misses, and is no better than guessing one value for all (rev-vdW-DF2 was 4.0 decades off, too high in 8, and misses). About half of those references are our estimates from the dose that saturates a face, whereas the calculation is for its best site. The 12 chances that H₂ or CH₄ reacts at a collision with a metal were 1.6 decades off, too high in 12, which passes (rev-vdW-DF2 was 1.0 decades off, too high in 10, and passes). The 43 full layers' densities were 27% off, which misses. On metals the outcome was right for 42 of 43 molecules that react on heating, and 18 of 27 that leave whole, which misses. Another 5 of its slowest cases hadn't ended. No rate was checked for a precursor of Mo, Ru or Hf, on a native oxide, or for any precursor on a layer.", "Of 30 random early layers that were searched again, twice as hard and from another seed, 28 (nine on conductors) were compared in r²SCAN+rVV10, as the other two had since been given another form. The full layer's count changed in 10 (36%), by one molecule in seven and by two in three, so its density is rough. At the same coverage the mean energy of adding moved by 0.05 eV on average (4% of its mean size), either way. The first molecule's moved by over 0.1 eV in five, and by 0.69 eV (32%) at most.", "This is one patch of 1.2 nm² of one glass, whose sites differ from each other and from other patches'.", "Every molecule takes one form, that of the first on the clean face, and counts only if it lies about as close to the face as that. Later reactions, such as further bonds to the face or cross-links, are left out, as are the barriers to adding each molecule. The cell holds a whole number of molecules, so the density comes in steps of 0.84 per nm². A real layer has disorder and gaps that so small a cell can't show.", "Energies are electronic ones, extrapolated to no smearing, with no zero-point, thermal or entropy terms and no spin–orbit coupling. They hold for this slab and coverage, and the slab's size wasn't varied for this case.", "These are calculated steps on ideal slabs, and no forecast of whether or where a film grows, even where the methods agree. A rule that we built on such steps called 22 of 50 published cases of selective deposition rightly (44%), where always saying “no selectivity” gets 25."], "coverages": {"about": "An energy of adding is the equation's, for each molecule that was added since the row before, and is negative where that is favourable. Heights are those of each molecule's top atom above the clean face's four highest heavy atoms. The hidden share and the widest opening (a circle's diameter) are of the molecules' van der Waals spheres, seen from straight above. The spacing is the mean distance to the nearest molecule's foot. Charges are Bader's, for each molecule's largest fragment. All but the energies are r²SCAN+rVV10's.", "in_order": [{"molecules": 0, "per_nm2": 0.0, "protons_on_the_face": {"O–H": 8}, "dipole_e_Å": 0.45, "levels_from_the_vacuum_eV": {"highest_filled": -5.68, "lowest_empty": -1.4}}, {"molecules": 1, "per_nm2": 0.8, "energy_of_adding_eV": {"r²SCAN+rVV10": 0.06, "rev-vdW-DF2": 0.08, "optB88-vdW": 0.07, "HSE06-D3(BJ)": -0.17, "ωB97M-V": 0.08}, "bonds_to_the_face": {"S–Hf": {"for_each_molecule": 2.0, "mean_Å": 2.68}}, "heights_Å": [1.6], "spacing_Å": 10.8, "hidden_share": 0.15, "widest_opening_Å": 10.2, "charge_e": -0.61, "protons_on_the_face": {"O–H": 7}, "dipole_e_Å": 0.35, "levels_from_the_vacuum_eV": {"highest_filled": -5.84, "lowest_empty": -1.53}}, {"molecules": 2, "per_nm2": 1.7, "bonds_to_the_face": {"S–Hf": {"for_each_molecule": 1.5, "mean_Å": 2.64}}, "heights_Å": [1.5, 1.6], "spacing_Å": 4.6, "hidden_share": 0.3, "widest_opening_Å": 6.4, "charge_e": -0.62, "protons_on_the_face": {"O–H": 6}, "dipole_e_Å": 0.19, "levels_from_the_vacuum_eV": {"highest_filled": -5.65, "lowest_empty": -1.79}}, {"molecules": 3, "per_nm2": 2.5, "bonds_to_the_face": {"S–Hf": {"for_each_molecule": 1.7, "mean_Å": 2.65}}, "heights_Å": [1.5, 1.5, 3.2], "spacing_Å": 4.0, "hidden_share": 0.44, "widest_opening_Å": 5.9, "charge_e": -0.6, "protons_on_the_face": {"O–H": 5}, "dipole_e_Å": 0.19, "levels_from_the_vacuum_eV": {"highest_filled": -5.81, "lowest_empty": -1.89}}, {"molecules": 4, "per_nm2": 3.3, "is": "the full layer", "bonds_to_the_face": {"S–Hf": {"for_each_molecule": 1.8, "mean_Å": 2.65}}, "heights_Å": [1.4, 1.5, 1.6, 3.1], "spacing_Å": 3.5, "hidden_share": 0.59, "widest_opening_Å": 3.4, "charge_e": -0.59, "protons_on_the_face": {"O–H": 4}, "dipole_e_Å": 0.19, "levels_from_the_vacuum_eV": {"highest_filled": -5.76, "lowest_empty": -1.86}}, {"molecules": 5, "per_nm2": 4.2, "is": "one more than the full layer", "bonds_to_the_face": {"S–Hf": {"for_each_molecule": 1.8, "mean_Å": 2.64}}, "heights_Å": [1.4, 1.4, 2.0, 2.2, 3.2], "spacing_Å": 3.2, "hidden_share": 0.71, "widest_opening_Å": 2.9, "charge_e": -0.59, "protons_on_the_face": {"O–H": 3}, "dipole_e_Å": 0.09, "levels_from_the_vacuum_eV": {"highest_filled": -5.43, "lowest_empty": -2.05}}]}, "full_layer": {"criterion": "By our own criterion the layer is full once further molecules would each gain over 0.5 eV less than the first, on average. That is the least limit that we use.", "molecules": 4, "per_nm2": 3.3, "count_by_each_method_among_the_listed_coverages": {"r²SCAN+rVV10": 4, "rev-vdW-DF2": 4, "optB88-vdW": 4, "HSE06-D3(BJ)": 4, "ωB97M-V": 4}}, "values": [{"quantity": "the energy of adding the first molecule", "eV": {"r²SCAN+rVV10": 0.06, "rev-vdW-DF2": 0.08, "optB88-vdW": 0.07, "HSE06-D3(BJ)": -0.17, "ωB97M-V": 0.08}, "agreement": "The slab's 5 methods with dispersion disagree on the sign, and span 0.25 eV, or 417% of r²SCAN+rVV10's value."}, {"quantity": "the mean energy of adding a molecule, up to the full layer", "eV": {"r²SCAN+rVV10": 0.1, "rev-vdW-DF2": 0.09, "optB88-vdW": 0.07, "HSE06-D3(BJ)": -0.1, "ωB97M-V": 0.1}, "agreement": "The slab's 5 methods with dispersion disagree on the sign, and span 0.20 eV, or 200% of r²SCAN+rVV10's value."}], "structure": {"about": "The full layer as r²SCAN+rVV10 relaxed it, in Å, without the hydrogens on carbon. The vacuum lies along +z.", "cell_in_the_plane": [[11.05, 0.0], [-0.3, 10.82]], "molecules": ["C 1.62 10.80 18.17; S 3.11 10.40 17.21", "C 2.31 5.77 19.76; S 3.66 4.72 19.14", "C 7.97 4.70 18.37; S 6.99 6.12 17.76", "C 6.60 -1.04 18.35; S 6.75 0.52 17.41"], "atoms_of_the_face_that_they_are_bonded_to": "Hf 4.51 5.55 16.92; Hf 2.23 10.09 14.74; Hf 7.50 6.66 15.27; Hf 7.88 0.26 15.15; Hf 4.63 1.72 16.00"}, "run_times": ["search for a layer's packing with the learned potential PET-MAD and D3(BJ), 9 runs (110 to 150 atoms): 3 to 319 s each on 32 vCPUs (AMD EPYC).", "r²SCAN+rVV10 relaxation, with the learned potential PET-MAD choosing the steps, 3 runs (105 to 114 atoms): 19 to 103 s each on 16 vCPUs (AMD EPYC).", "r²SCAN+rVV10 single point, with a search for lower electronic states, 11 runs (105 to 129 atoms): 96 to 191 s each on 16 vCPUs (AMD EPYC).", "anneals by molecular dynamics, and relaxations with a learned potential, and not DFT, 8 runs (108 to 129 atoms): 131 to 207 s each on one shared H100.", "r²SCAN+rVV10 start of a relaxation, with the learned potential PET-MAD choosing the steps, 40 runs (108 to 129 atoms): 37 to 307 s each on 16 vCPUs (AMD EPYC, Intel Xeon).", "r²SCAN+rVV10 relaxation of a molecule in the DFT code, with the learned potential PET-MAD choosing the steps, 2 runs (3 to 6 atoms): 18 to 31 s each on 8 vCPUs (AMD EPYC, Intel Xeon).", "r²SCAN+rVV10 single point of a molecule in the DFT code, with a search for lower electronic states, 2 runs (3 to 6 atoms): 22 to 33 s each on 8 vCPUs (AMD EPYC, Intel Xeon).", "search for a layer's weakest molecule with the learned potential PET-MAD and D3(BJ) (125 atoms): 44 s on 16 vCPUs (AMD EPYC).", "rev-vdW-DF2 single point, with a search for lower electronic states, 6 runs (105 to 120 atoms): 43 to 229 s each on 16 vCPUs (AMD EPYC, Intel Xeon).", "optB88-vdW single point, with a search for lower electronic states, 6 runs (105 to 120 atoms): 46 to 181 s each on 16 vCPUs (AMD EPYC, Intel Xeon).", "HSE06-D3(BJ) single point, with a search for lower electronic states (105 atoms): 22 s on one H200.", "ωB97M-V single point, with a search for lower electronic states (105 atoms): 39 s on one H200.", "HSE06-D3(BJ) single point, with a search for lower electronic states, 5 runs (108 to 120 atoms): 464 to 1,581 s each on 16 vCPUs (AMD EPYC, Intel Xeon).", "ωB97M-V single point, with a search for lower electronic states, 5 runs (108 to 120 atoms): 1,351 to 3,423 s each on 16 vCPUs (AMD EPYC, Intel Xeon).", "rev-vdW-DF2 single point of a molecule in the DFT code, with a search for lower electronic states, 2 runs (3 to 6 atoms): 13 s each on 8 vCPUs (AMD EPYC).", "optB88-vdW single point of a molecule in the DFT code, with a search for lower electronic states, 2 runs (3 to 6 atoms): 12 s each on 8 vCPUs (AMD EPYC).", "HSE06-D3(BJ) single point of a molecule in the DFT code, with a search for lower electronic states, 2 runs (3 to 6 atoms): 12 to 14 s each on 8 vCPUs (AMD EPYC).", "ωB97M-V single point of a molecule in the DFT code, with a search for lower electronic states, 2 runs (3 to 6 atoms): 37 to 38 s each on 8 vCPUs (AMD EPYC)."]}